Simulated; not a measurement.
{"formula": "Mg8Pd2Ag", "space_group": "C2/m", "property": "Bader charges", "method": {"name": "r²SCAN, with Bader's analysis of the density", "program": "our DFT code", "known_error": "In our tests on over 100 crystals, our DFT code's and VASP's mean charges of an element differed by 0.01 e in the median, and by about 0.3 e at most, in perchlorates, where our DFT code's match a calculation with all the electrons."}, "notes": ["Sites are numbered by element in the order of the structure's list, and are given only where an element's atoms differ by 0.05 e or more.", "A Bader charge is not an oxidation state: in a salt it's usually smaller, and in an alloy it also counts how the atoms share the space.", "Our own script averages the atoms' charges, and gives any maximum of the density on a bond between two like atoms of a non-metal or metalloid to those atoms.", "Electrons between the atoms, as in an electride, count as an atom's unless the density has a maximum there."], "values": {"mean_charges_e": {"Mg": 1.4, "Pd": -4.01, "Ag": -3.16}, "charges_of_unlike_sites_e": {"Mg1": 1.45, "Mg2": 1.4, "Mg3": 1.45, "Mg4": 1.3}, "mean_basin_volumes_Å3": {"Mg": 7.8, "Pd": 48.8, "Ag": 46.7}}, "structure": {"cell": {"a": 14.266, "b": 4.592, "c": 7.091, "beta": 117.04}, "sites": [["Mg", "4i", 0.1164, 0, 0.4524], ["Mg", "4i", 0.1768, 0, 0.9225], ["Mg", "4i", 0.3431, 0, 0.7795], ["Mg", "4i", 0.4626, 0, 0.2712], ["Pd", "4i", 0.2946, 0, 0.3485], ["Ag", "2a", 0, 0, 0]], "relaxed_in": "r²SCAN", "starting_structure": "a calculated one from the Alexandria database"}, "ground_state": {"method": "r²SCAN", "program": "our DFT code", "energy_above_hull_meV_per_atom": 23, "magnetic_order": "none"}, "run_times": {"this_property": ["Our DFT code, r²SCAN single point with Bader charges (11 atoms, 432 k-points): 12 s on 16 vCPUs (AMD EPYC)."]}}